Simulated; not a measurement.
{"formula": "RbLuZnSe3", "space_group": "Cmcm", "property": "band gap", "method": {"name": "HSE06, without phonons or spin–orbit coupling, but for the values that name the coupling", "program": "dft", "known_error": "In our tests on 150 semiconductors to which it gave 1 to 4 eV, HSE06 missed the measured gap by 0.3 eV on average, and was up to about 1 eV too narrow in ionic ones."}, "notes": ["In our tests on 16 gaps under 4 eV, HSE06 with the coupling was 0.2 eV narrower than measured on average, and it can be 1 eV narrower in an ionic crystal.", "Coordinates of k are in the reciprocal axes of the conventional cell."], "values": {"band_gap_eV": 3.09, "gap_type": "indirect", "valence_top_at": "Γ", "conduction_bottom_at": "zone-boundary point k = (0, 1, 0)", "least_direct_gap_eV": 3.14, "least_direct_gap_at": "Γ", "band_gap_with_spin_orbit_eV": 3.0}, "structure": {"cell": {"a": 4.053, "b": 15.032, "c": 10.696}, "sites": [["Rb", "4c", 0, 0.2561, 0.25], ["Lu", "4a", 0, 0, 0], ["Zn", "4c", 0, 0.54, 0.25], ["Se", "4c", 0, 0.9402, 0.25], ["Se", "8f", 0, 0.3768, 0.5565]], "relaxed_in": "r²SCAN+rVV10", "starting_structure": "a calculated one, made by putting other elements into a structure from the Materials Project or the Crystallography Open Database and relaxing it with the learned potential PET-OMat"}, "ground_state": {"method": "r²SCAN+rVV10", "program": "dft", "energy_above_hull_meV_per_atom": 0, "band_gap_eV": 2.58, "magnetic_order": "none"}, "notes_on_the_results": {"notes": ["The gap with spin–orbit coupling is HSE06's, less the 0.09 eV that the coupling takes from the gap in r²SCAN on this structure."]}, "run_times": {"this_property": ["HSE06 single point with band energies (12 atoms, 48 k-points, bands at 1 k-point): 17 s on 16 vCPUs (AMD EPYC).", "r²SCAN single point, 2 runs (12 atoms): 7 s (48 k-points) and 24 s (120 k-points) on 4 vCPUs.", "r²SCAN single point with band energies, 2 runs (12 atoms, 48 k-points): 10 s (bands at 8 k-points) and 15 s (bands at 52 k-points) on 4 vCPUs.", "r²SCAN+SOC single point with band energies (12 atoms, 48 k-points, with a search for the band edges over many further k-points): 29 s on 16 vCPUs (Intel Xeon).", "Together these used 16 vCPU-minutes.", "Of these, the runs added for a study of the band edges with spin–orbit coupling (methods run: r²SCAN, r²SCAN+SOC) used 11 vCPU-minutes.", "A calculation may also rest on runs that weren't added for it."]}}